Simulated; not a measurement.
{"formula": "Cs3B6H12Se4Br", "space_group": "P6_3mc", "property": "point defect", "of": {"defect": "B on Se's site", "site_is_one_of": [["Se", "2b", "1/3", "2/3", 0.2765], ["Se", "6c", 0.2258, 0.7742, 0.5969]]}, "method": {"name": "HSE06 supercell at one k-point, with the atoms held where r²SCAN left them after a search in PBEsol, and corrected for its size", "program": "VASP 6.6.1, with our DFT code for the band gap and the permittivities, and pydefect 0.10.1 for the correction", "known_error": "This sort of defect wasn't checked systematically, but donors' levels deeper than 0.1 eV were 0.3 eV from measured ones on average, and anion vacancies' 0.5 eV; it binds localised holes less deeply than our study in r²SCAN, by up to 2 eV in the widest gaps."}, "notes": ["Charges from +1 to −3 were calculated, in a supercell of 104 atoms whose images lie 10.7 Å apart. There, at one mean-value k-point, away from Γ, VASP relaxed 19 defect structures with PBEsol, and then, with r²SCAN, the best at each charge that the defect held. A relaxation stops, often at its first step in the second functional, once it is predicted to gain under 4 meV more in the first or 8 meV in the second, and that gain is counted. One that runs out of steps may have up to 50 meV left. The size correction (after Kumagai and Oba) uses a static permittivity of 5.4 to 5.9 by axis.", "VASP then ran HSE06 on six of the defect's structures and on the perfect cell, with the atoms held. Those are the states that were stable in r²SCAN or might become so, and the hybrid hasn't tested any other charge. The valence-band top is the perfect cell's highest level, moved by r²SCAN's step from its k-point to the true top, and the gap of 5.6 eV is HSE06's by our DFT code.", "Only the nearest neighbours are listed, so longer bonds may be left out.", "The remaining notes are on the crystal's structure and ground state.", "The gap in r²SCAN is typically 20 to 30% too narrow, by our tests."], "caution": "Some of these results are doubtful; see the notes after them.", "structure": {"cell": {"a": 10.721, "c": 8.887}, "sites": [["Cs", "6c", 0.1558, 0.8442, 0], ["B", "6c", 0.2308, 0.7692, 0.3657], ["B", "6c", 0.4363, 0.5637, 0.6689], ["H", "6c", 0.4338, 0.5662, 0.8046], ["H", "6c", 0.4963, 0.5037, 0.6174], ["H", "12d", 0.1076, 0.4044, 0.3236], ["Se", "2b", "1/3", "2/3", 0.2765], ["Se", "6c", 0.2258, 0.7742, 0.5969], ["Br", "2a", 0, 0, 0.254]], "relaxed_in": "r²SCAN", "starting_structure": "a calculated one from the Materials Project"}, "values": {"host_band_gap_eV": 5.62, "stable_charges": [1, 0, -1], "transition_levels": [{"charges": "+1/0", "above_valence_band_eV": 2.62, "below_conduction_band_eV": 3.0}, {"charges": "0/-1", "above_valence_band_eV": 2.97, "below_conduction_band_eV": 2.65}]}, "ground_state": {"method": "r²SCAN", "program": "our DFT code", "energy_above_hull_meV_per_atom": 0, "magnetic_order": "none"}, "notes_on_the_results": {"notes": ["As the Fermi level rises through the gap, the defect's charge goes from +1 to 0, then −1. (+1/0) lies 2.62 eV above the valence-band top and 3.00 eV below the conduction-band bottom. (0/−1) lies 2.97 eV above the valence-band top and 2.65 eV below the conduction-band bottom.", "Counting from the valence-band top, the study from r²SCAN's energies, in the same gap, has (+1/0) unsettled at 1.97 eV; (0/−1) at 3.37 eV. That study's energy at a charge of 0 isn't plain r²SCAN's, whose self-interaction tends to spread a carrier. The trapped hole's energy is taken from its orbital, as calculated in the same structure without that carrier.", "At a charge of −1, it has 2 H at 1.23 to 1.44 Å and 3 B at 1.71 to 1.89 Å, where Se had 3 B at 2.06 Å, and one H atom has moved 3.1 Å off its site. At a charge of 0, with one unpaired electron and 69% of the atoms' spin on two B, it has 2 H at 1.22 to 1.37 Å and 3 B at 1.72 to 1.79 Å, where Se had 3 B at 2.06 Å, and one H atom has moved 3.2 Å off its site. At a charge of +1, it has 3 H at 1.19 to 1.34 Å and 3 B at 1.71 to 1.74 Å, where Se had 3 B at 2.06 Å, and lies 0.7 Å off the site, and one H atom has moved 3.6 Å off its site.", "With self-interaction taken out, the study in r²SCAN traps a hole 3.37 eV from the valence-band top, at a charge of 0. Methods can differ by half an eV or more on such a carrier, even on one structure.", "It didn't settle on every site, so a lower one may have been missed.", "HSE06 often makes so wide a gap too narrow, by a few tenths of an eV or, in the widest, by over 2 eV, so levels may lie further from one edge or both than is given, and one just inside the true gap may be missed."]}, "run_times": {"this_property": ["Our DFT code, r²SCAN single point (52 atoms, 3×3×3 k-mesh): 54 s on 4 vCPUs (Intel Xeon).", "Our DFT code, HSE06 single point with band energies (52 atoms, 12 k-points, bands at 2 k-points): 2.2 min on 32 vCPUs (AMD EPYC).", "Our DFT code, r²SCAN single point with band energies (52 atoms, 36 k-points, bands at 4 k-points): 12 s on 16 vCPUs (AMD EPYC).", "Our DFT code, r²SCAN DFPT Γ-point phonons, permittivity and Born charges with their ground state (52 atoms, 3×3×3 k-mesh, further k-points of its own for the field's response): 4.3 min on 16 vCPUs (Intel Xeon).", "pydefect, finite-size charge corrections, 30 runs: 2 to 4 s each on 4 vCPUs, summing to 65 s.", "Its runs, timed or not, include those on the perfect crystal, and the semilocal search for the defect's structures."]}}